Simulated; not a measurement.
{"formula": "La8Ir3PtTe4", "space_group": "R-3m", "property": "Mössbauer parameters", "of": {"nucleus": "193Ir"}, "method": {"name": "r²SCAN+rVV10", "program": "dft", "known_error": "These runs use's own PAW data, which differ from the ground state's."}, "notes": ["Spin–orbit coupling is left out, which can move the gradients at and beside Ir, Pt and Te. In our tests it moved some heavy elements' by next to nothing, and Bi's in Bi₂Se₃ by over half."], "structure": {"cell": {"a": 8.561, "c": 22.777}, "sites": [["La", "6c", 0, 0, 0.2365], ["La", "18h", 0.1632, 0.8368, 0.0965], ["Ir", "9d", 0.5, 0, 0.5], ["Pt", "3b", 0, 0, 0.5], ["Te", "3a", 0, 0, 0], ["Te", "9e", 0.5, 0, 0]], "relaxed_in": "r²SCAN+rVV10", "starting_structure": "a calculated one from the Alexandria database"}, "values": {"sites": {"Ir": {"isomer_shift_mm_per_s": 3.7, "quadrupole_splitting_mm_per_s": -1.22, "Vzz_1e21_V_per_m2": -7.88, "asymmetry": 0.04, "Vzz_axis": "at 63° to its shortest bond (to La)"}}}, "ground_state": {"method": "r²SCAN+rVV10", "program": "dft", "energy_above_hull_meV_per_atom": 25, "magnetic_order": "none"}, "notes_on_the_results": {"notes": ["The parameters are for atoms at rest. Velocities are for the γ ray of 73 keV. The splitting has the sign of eQVzz, for the ground level's tabulated quadrupole moment Q of +751 mb (Stone, IAEA, INDC(NDS)-0833, 2021).", "At Ir, a coarser mesh of k-points changes the quadrupole splitting by 0.12 mm/s.", "By Löwdin's projections in the DFT code, Ir's d orbitals hold 8.21 electrons, and dxy + dx²−y² − (dxz + dyz)/2 − dz² is −0.03, with z along the axis of Vzz. These counts move charge from anions to cations, so they compare only between sites with like neighbours, and to about 0.03 electron. A positive imbalance makes Vzz more positive, but uneven p orbitals, which aren't counted, often outweigh it.", "The isomer shift is against Ir metal, from the density at the nucleus by a straight line that is fitted to the measured shifts of 7 sites. So few sites make the known error itself unsure, and five of them are complex ions, which we calculated in salts of our own choice."]}, "run_times": {"this_property": ["r²SCAN+rVV10 single point with electric field gradients (16 atoms, 432 k-points): 86 s on 4 vCPUs (Intel Xeon).", "r²SCAN+rVV10 single point with electric field gradients on a coarser k-mesh as a check (16 atoms, 6×6×6 k-mesh): 98 s on 4 vCPUs (Intel Xeon).", "r²SCAN+rVV10 single point (16 atoms, 448 k-points): 32 s on 16 vCPUs (AMD EPYC).", "Together these used 21 vCPU-minutes."]}}